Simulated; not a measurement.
{"material": "amorphous Si₇₅Zr₂₅ oxynitride with 40% N", "nominal_atomic_percent": {"N": 25.0, "O": 37.5, "Si": 28.13, "Zr": 9.38}, "how_its_cells_were_made": "The learned potential PET-MAD-S 1.6 cooled 6 melts of about 96 atoms (starting temperature 4000 to 4300 K) at 88 to 96 K/ps, with its pressure corrected to DFT's, to 45% of their starting temperature, and then to 300 K in a few ps. VASP, in r²SCAN+rVV10 without spin, then relaxed each glass's atoms and volume at 0 K. Springs kept the hot anions from pairing. So fast a quench leaves more disorder than a real glass has, and the composition may really crystallise or unmix.", "cell": "Number 6 of 6. One cell's values scatter about the glass's.", "atoms_in_the_cell": {"N": 24, "O": 36, "Si": 27, "Zr": 9}, "structure": {"method": "A learned potential's quench, last relaxed in r²SCAN+rVV10 by our DFT code.", "cubic_cell_side_angstrom": 10.627, "positions_angstrom": {"N": [[9.32, 5.85, 8.67], [8.71, 9.69, 6.05], [4.83, 8.68, 0.32], [10.17, 2.94, 9.48], [5.46, 10.48, 2.63], [5.26, 5.17, 2.96], [8.41, 0.88, 3.71], [2.07, 6.75, 6.27], [0.69, 7.97, 8.46], [3.65, 3.13, 6.31], [3.78, 7.7, 2.68], [7.6, 1.53, 6.24], [3.55, 10.41, 4.41], [3.57, 3.86, 9.73], [6.33, 7.42, 8.76], [0.6, 10.0, 4.21], [10.37, 7.69, 5.54], [9.21, 2.77, 1.56], [3.56, 8.12, 8.39], [1.01, 5.45, 9.59], [1.41, 3.59, 0.96], [10.2, 2.65, 4.5], [3.37, 5.25, 1.14], [0.13, 3.76, 7.18]], "O": [[6.97, 6.13, 1.0], [2.3, 7.8, 0.14], [2.56, 9.93, 1.54], [3.03, 5.38, 4.03], [1.89, 10.09, 9.66], [5.49, 10.05, 9.04], [0.64, 1.15, 0.65], [1.74, 1.15, 5.82], [4.26, 5.73, 7.38], [1.35, 7.29, 3.62], [7.65, 7.08, 5.74], [7.9, 5.59, 3.42], [9.62, 7.26, 0.17], [6.54, 4.82, 8.16], [6.47, 7.68, 3.2], [7.72, 3.74, 10.05], [4.55, 1.25, 10.57], [5.57, 1.81, 4.44], [6.11, 9.84, 5.75], [7.59, 1.24, 10.52], [8.81, 4.64, 5.73], [4.7, 7.58, 5.88], [6.28, 2.91, 1.44], [1.85, 2.01, 8.23], [1.83, 9.32, 6.42], [3.84, 0.78, 7.69], [7.95, 9.17, 0.98], [3.78, 2.34, 2.97], [0.05, 9.41, 0.86], [7.64, 3.17, 3.91], [9.61, 8.16, 2.83], [0.58, 5.05, 4.76], [9.96, 1.17, 7.46], [7.63, 10.57, 8.2], [6.19, 4.64, 5.46], [5.84, 2.1, 8.5]], "Si": [[0.18, 8.38, 3.91], [6.61, 6.18, 2.58], [2.2, 4.68, 0.01], [2.04, 10.31, 5.09], [3.4, 8.51, 1.24], [3.81, 6.01, 2.56], [4.81, 0.89, 8.99], [5.06, 8.45, 9.28], [10.43, 4.54, 8.7], [1.32, 10.35, 0.56], [0.3, 2.29, 8.07], [2.81, 1.79, 6.93], [7.62, 4.65, 4.67], [7.31, 10.47, 6.6], [9.4, 8.54, 1.23], [0.95, 7.97, 6.75], [9.11, 2.38, 3.22], [7.68, 2.7, 0.67], [10.52, 6.79, 9.48], [2.14, 8.52, 9.29], [8.81, 8.11, 5.8], [7.19, 1.65, 4.63], [3.55, 7.14, 6.97], [4.44, 0.89, 3.5], [1.73, 6.13, 4.7], [0.11, 2.67, 0.57], [10.3, 3.99, 5.55]], "Zr": [[4.66, 3.86, 8.1], [7.49, 5.82, 9.76], [9.91, 0.68, 5.33], [4.3, 3.26, 1.04], [4.47, 3.78, 4.5], [7.97, 1.83, 8.47], [6.23, 10.22, 0.8], [5.14, 8.84, 4.09], [6.22, 6.44, 6.98]]}}, "density": {"method": "The volume that VASP's r²SCAN+rVV10 gave after the learned potential's quench.", "known_error": "It was 4% from the measured density (root mean square) in 45 oxide glasses and dense films.", "g_per_cm3": 3.45}, "thermal_conductivity": {"method": "Calculated by the harmonic theory of Allen and Feldman, in r²SCAN+rVV10 without spin, by our plane-wave PAW DFT code. That relaxed the cell's atoms again at its volume, to 0.003 eV/Å, and found its force constants by perturbation theory, at 500 eV and Γ. They were interpolated to 4×4×4 wavevectors, with the long-ranged forces of the Born charges. A mode's diffusivity sums its couplings to the others by the heat flux, and we gave that sum's delta function a Gaussian's standard deviation of 1.6 meV, which is four spacings of the lower half of the modes. The modes have Bose–Einstein statistics, and the structure is frozen at every temperature. Anharmonicity, the long free paths of sound waves, any electrons' heat and a film's interfaces are left out.", "known_error": "It usually reads low, and it failed its check on films. For about 55 bulk oxide glasses at room temperature, it gave a median 0.8 of the measured value, and 0.65 to 1.1 for eight in ten. About a quarter of those were measured as diffusivities, which we multiplied by our own heat capacities. For 19 oxide and nitride films the median was 0.8 too, but that range was 0.5 to 1.6, and it predicted the changes between one laboratory's films no better than assuming none. In–Zn and In–Ga–Zn oxides read 0.45 to 0.75, and no oxide of Hf or Zr could be checked. Other temperatures are nearly unchecked, and the cold values can be much lower still, as Si₃N₄'s was at 100 K.", "cautions": ["Some of these results are doubtful; see the notes after them."], "at_300_k_w_per_m_k": 0.908, "along_x_y_and_z_at_300_k_w_per_m_k": [0.939, 0.894, 0.891], "by_temperature_w_per_m_k": {"100 K": 0.423, "150 K": 0.602, "200 K": 0.734, "250 K": 0.833, "300 K": 0.908, "400 K": 1.01, "500 K": 1.07, "600 K": 1.12}, "notes_on_the_results": {"cautions": ["In this cell, some interpolated modes away from Γ are imaginary, and are left out."]}}, "dielectric_response": {"method": "Perturbation theory in r²SCAN+rVV10 by our DFT code, on a shifted 2×2×2 mesh, with the ions' part from the harmonic modes at Γ. One soft mode can dominate that part in a cell.", "known_error": "These weren't themselves checked against measurements. In 356 oxide cells both constants were a median 2% above those of a method in VASP, whose static constant erred by about 25% against measured oxides. That one was 1.6 to 1.8 times too high for five of nine films with much La or Zr, and only 0.4 to 0.6 of the four highest measured constants, those of Nb₂O₅, SrTa₂O₆, LaLuO₃ and a bismuth borate.", "electronic_dielectric_constant": 3.73, "static_dielectric_constant": 10.8, "mean_born_charges_e": {"N": -2.42, "O": -2.06, "Si": 3.34, "Zr": 4.66}}, "run_times": ["r²SCAN+rVV10 relaxation, perturbation theory with a field and Allen–Feldman sums in our DFT code (96 atoms): 435 s on 16 vCPUs (AMD EPYC)."]}